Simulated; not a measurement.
{"formula": "GeIrSe", "space_group": "P2_1", "property": "Bader charges", "method": {"name": "r²SCAN, with Bader's analysis of the density", "program": "our DFT code", "known_error": "In our tests on over 100 crystals, our DFT code's and VASP's mean charges of an element differed by 0.01 e in the median, and by about 0.3 e at most, in perchlorates, where our DFT code's match a calculation with all the electrons."}, "notes": ["Sites are numbered by element in the order of the structure's list, and are given only where an element's atoms differ by 0.05 e or more.", "A Bader charge is not an oxidation state: in a salt it's usually smaller, and in an alloy it also counts how the atoms share the space.", "Our own script averages the atoms' charges, and gives any maximum of the density on a bond between two like atoms of a non-metal or metalloid to those atoms.", "The values leave out spin–orbit coupling.", "The remaining notes are on the crystal's structure and ground state.", "With spin–orbit coupling a gap in r²SCAN is usually too narrow, so it needn't be nearer the real one than the gap without."], "structure": {"cell": {"a": 6.167, "b": 6.13, "c": 6.267, "beta": 113.92}, "sites": [["Ge", "2a", 0.1481, 0, 0.1285], ["Ge", "2a", 0.345, 0.494, 0.4279], ["Ir", "2a", 0.2708, 0.139, 0.5432], ["Ir", "2a", 0.2771, 0.64, 0.0442], ["Se", "2a", 0.1539, 0.7529, 0.6243], ["Se", "2a", 0.3368, 0.2591, 0.9382]], "relaxed_in": "r²SCAN", "starting_structure": "a calculated one from the Alexandria database"}, "values": {"mean_charges_e": {"Ge": 0.62, "Ir": -0.33, "Se": -0.28}, "charges_of_unlike_sites_e": {"Ge1": 0.58, "Ge2": 0.65}, "mean_basin_volumes_Å3": {"Ge": 15.4, "Ir": 18.9, "Se": 19.8}}, "ground_state": {"method": "r²SCAN", "program": "our DFT code", "energy_above_hull_meV_per_atom": 43, "magnetic_order": "none"}, "notes_on_the_results": {"notes": ["The remaining notes are on the crystal's structure and ground state.", "The crystal lies 43 meV per atom above another structure of this formula, one built by analogy with a form of IrGeAs, in space group P2_1/c.", "At its size, the gap in r²SCAN is typically 20 to 40% too narrow, by our tests, and can be under half the real one."]}, "run_times": {"this_property": ["Our DFT code, r²SCAN single point with Bader charges (12 atoms, 180 k-points): 57 s on 4 vCPUs (AMD EPYC)."]}}